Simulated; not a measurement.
{"formula": "EuBe3O4", "space_group": "P-62c", "property": "band gap", "method": {"name": "HSE06, without phonons or spin–orbit coupling", "program": "our DFT code", "known_error": "In our tests on three rock-salt chalcogenides of divalent europium, HSE06's gap was 1 to 1.5 eV narrower than the measured one, and we have no test on its other compounds."}, "notes": ["The least direct gap is taken within one spin.", "With divalent europium this gap depends on the code: VASP's is usually about 0.3 eV narrower than our DFT code's.", "HSE06 with spin–orbit coupling isn't set up here for magnets.", "The remaining notes are on the crystal's structure and ground state.", "r²SCAN can make the volume of a compound of divalent Eu 5% too small.", "r²SCAN puts europium's filled 4f states too high, so the real gap may be much wider than r²SCAN's.", "r²SCAN can choose the wrong magnetic order, or give one to a crystal that really has none."], "caution": "The crystal's structure or ground state is in some doubt; see the notes after the results.", "values": {"band_gap_eV": 2.46, "gap_type": "indirect", "valence_top_at": "M", "conduction_bottom_at": "Γ", "least_direct_gap_eV": 2.49, "least_direct_gap_at": "Γ", "band_gap_with_spin_orbit_eV": null}, "structure": {"cell": {"a": 4.574, "c": 8.908}, "sites": [["Eu", "2c", "1/3", "2/3", 0.25], ["Be", "2a", 0, 0, 0], ["Be", "4f", "1/3", "2/3", 0.571], ["O", "2d", "2/3", "1/3", 0.25], ["O", "6g", 0.3355, 0, 0]], "relaxed_in": "r²SCAN", "starting_structure": "a calculated one, made by putting other elements into a structure from the Materials Project or the Crystallography Open Database and relaxing it with the learned potential PET-OMat"}, "ground_state": {"method": "r²SCAN", "program": "our DFT code", "energy_above_hull_meV_per_atom": 25, "band_gap_eV": 0.69, "magnetic_order": "ferromagnetic", "kind_of_order_is_decided_in_this_method": false}, "notes_on_the_results": {"notes": ["Both edges belong to the majority spin.", "The remaining notes are on the crystal's structure and ground state.", "The magnetic order is undecided, since the lowest states are too close to rank with confidence.", "The gap depends on the order: in r²SCAN and on the same k-points, another state, with opposed spins and no net moment, has a gap that is 0.07 eV wider."]}, "run_times": {"this_property": ["Our DFT code, HSE06 single point with band energies (16 atoms, 75 k-points, bands at 6 k-points, spin-polarised): 49 s on 16 vCPUs (Intel Xeon)."]}}